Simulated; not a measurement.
{"material": "amorphous SiO₂/largely crystalline HfO₂ with an oxide layer of 50% Ca and 50% Pb", "family": "dipole layers between amorphous silica and largely crystalline hafnia", "design": {"dopant": "Ca", "codopant": "Pb", "share": 50}, "added_cations_1e14_per_cm2": {"Ca": 3.63, "Pb": 3.63}, "method": "Learned potentials made this structure. NEP89 quenched the two films, and PET-MAD relaxed them, and then, with every mass set to 25 u, melted the middle of the stack at 5000 K, held it at 3200 K for 4.5 ps, cooled it to 1400 K in 9 ps and then to 100 K, and relaxed it. r²SCAN at 500 eV (PAW, Γ point, dipole correction) then relaxed it for up to 12 steps, towards 0.12 eV/Å. Atoms tagged 0 stayed where the potentials put them, and those tagged 2 moved as one body. The undoped stacks' and crystalline oxides' values were calculated beforehand in the DFT code, with the same PAW files. A threshold shift is the vacuum step of a blank, which is the same stack with a layer of HfO₂, less this stack's.", "check_against_measurements": "This method missed its check: for six elements, differences between mean shifts were 0.32 V off, where 0.25 was allowed and predicting no change gives 0.44. That supports a large change's direction, and not its size. The other quantities are unchecked. No measured shift was compared for Ca. No measured shift was compared for Pb.", "limits": "There is no silicon channel, gate metal or fixed charge, and the layer was put at the interface by hand. The potentials have no explicit long-range electrostatics. PET-MAD's energies favour large dipoles more than r²SCAN's do, so it probably exaggerates differences between layers. The slab's free faces can set its gap. The melt's height is fixed by an assumed volume for each oxide, which the added thickness mostly repeats.", "note": "This is one small glass. Its step scatters from glass to glass by 0.6 to 1.2 V, depending on the layer, so only the mean of many is a prediction. A state's shares are as the DFT code divides it among the atoms, and another division would give other shares.", "zero_of_the_shifts": "The blank only adds HfO₂ to HfO₂, which should shift nothing, yet its vacuum step lies 0.26 ± 0.05 V from that of the stack with no layer, for an unknown cause. So the zero of these shifts is unsure by about that much, and those from the blank were mostly more negative than the measured ones.", "threshold_shift_of_all_cells_V": {"mean": -0.841, "standard_error": 0.073, "cells": 128, "mean_from_the_stack_with_no_layer": -0.576}, "r2SCAN": {"vacuum_step_hafnia_less_silica_eV": 0.095, "slab_gap_eV": 3.238, "highest_filled_state_shares": {"Si": 0.0, "O": 0.95, "Hf": 0.04, "Pb": 0.0, "Ca": 0.0}, "lowest_empty_state_shares": {"Si": 0.04, "O": 0.4, "Hf": 0.01, "Pb": 0.53, "Ca": 0.02}, "threshold_shift_V": -1.468, "largest_force_left_eV_per_angstrom": 0.117, "dopants": {"Ca": {"effective_coordination_number": 4.92, "oxygen_bond_angstrom": 2.359, "share_of_its_oxygens_on_Si": 0.41, "share_of_its_oxygens_on_Hf": 0.71}, "Pb": {"effective_coordination_number": 3.17, "oxygen_bond_angstrom": 2.315, "share_of_its_oxygens_on_Si": 0.42, "share_of_its_oxygens_on_Hf": 0.67}}, "Si_O_Si_bridges": 43, "oxygens_on_one_Si": 10, "O_O_bonds": 0}, "structure_from_the_learned_potentials": {"cell_angstrom": [10.5, 10.5, 29.0], "elements": "Si Si Si O Si O Si O O O O Si Si Si Si O O Si O Si Si O O Si O Si O O Si O O Si O Si O Si Si O Si Si Si O O O O O O O O Si O O O O Si O O O O O O O O O O O O O O O O O O Hf Hf O O O O O O O O O Hf O O O O O O O O Hf O O O Hf O Hf O O Hf O Hf Hf Hf O O O Hf O O Hf Hf O O Hf O O Hf Hf O O O Hf Hf O O Hf Hf O Hf O O O O Hf Hf O O Hf O O Pb O O O Pb Pb Ca O Pb Ca O Ca O Ca O O", "tags": "1011110001110111010111011010011010000100011100000101010010010000010101112111121121112221222121112212112211222222221122221121211112112121121212211111111111111111", "positions_angstrom": [[3.281, 6.455, 13.412], [4.583, 10.281, 6.129], [4.509, 5.893, 10.519], [2.528, 8.894, 11.366], [1.076, 6.677, 17.084], [8.516, 3.983, 10.069], [7.96, 3.932, 8.514], [3.571, 0.845, 5.371], [2.392, 4.998, 7.633], [0.813, 0.298, 14.93], [5.677, 6.706, 9.717], [0.857, 4.386, 13.338], [2.43, 1.911, 5.888], [7.779, 1.189, 11.2], [4.887, 2.772, 10.529], [2.907, 0.443, 9.645], [4.439, 0.126, 7.731], [1.767, 2.248, 11.524], [9.932, 1.533, 7.387], [9.595, 3.46, 11.183], [8.343, 8.591, 12.028], [4.262, 6.505, 12.025], [4.771, 2.489, 8.909], [1.857, 10.008, 10.462], [8.698, 2.309, 11.977], [3.667, 1.329, 8.533], [3.155, 6.086, 9.706], [2.744, 3.464, 5.459], [8.448, 7.494, 6.685], [6.952, 7.836, 12.324], [7.806, 10.24, 11.914], [3.612, 7.319, 6.416], [1.612, 2.991, 12.956], [7.721, 10.218, 5.947], [0.664, 5.128, 5.767], [2.115, 6.365, 8.464], [6.062, 6.389, 8.154], [9.466, 8.398, 13.192], [2.249, 4.91, 6.008], [8.604, 1.15, 8.24], [9.87, 1.815, 5.783], [3.379, 2.474, 11.156], [0.64, 9.392, 9.539], [9.112, 8.123, 10.589], [9.361, 3.34, 5.446], [0.924, 1.578, 5.318], [7.606, 2.42, 8.056], [9.434, 7.773, 7.963], [8.337, 8.736, 5.645], [10.211, 8.015, 9.378], [4.711, 6.505, 7.294], [6.198, 1.864, 11.072], [7.852, 10.403, 7.56], [8.635, 0.935, 9.828], [9.651, 4.77, 6.189], [9.295, 4.494, 7.762], [0.752, 6.732, 9.298], [6.132, 10.405, 5.602], [3.072, 6.178, 5.359], [10.076, 4.577, 12.278], [4.128, 8.732, 5.829], [7.008, 7.414, 7.379], [8.808, 6.131, 5.855], [6.715, 4.896, 8.144], [2.352, 7.602, 7.425], [2.444, 10.368, 17.613], [8.712, 0.802, 5.204], [4.172, 5.741, 14.54], [2.51, 1.845, 7.515], [1.356, 0.66, 11.594], [3.175, 8.012, 13.829], [0.551, 2.902, 10.601], [8.641, 1.699, 23.723], [2.772, 7.373, 19.708], [8.297, 10.092, 19.701], [7.749, 5.246, 15.168], [2.007, 9.25, 19.775], [8.611, 3.45, 21.768], [1.411, 3.978, 18.812], [7.915, 6.277, 18.143], [0.956, 8.685, 23.796], [0.583, 1.706, 17.292], [6.956, 3.886, 19.064], [2.221, 1.472, 19.682], [4.765, 5.187, 22.253], [8.644, 8.691, 23.732], [8.608, 10.438, 21.776], [5.179, 0.252, 18.097], [5.885, 3.441, 21.956], [3.395, 1.692, 23.735], [8.614, 6.949, 21.767], [4.65, 1.793, 20.167], [0.641, 6.944, 21.967], [3.085, 3.435, 19.653], [9.455, 10.184, 18.034], [9.602, 5.133, 20.147], [3.396, 8.682, 23.723], [7.355, 6.94, 23.349], [2.34, 3.086, 15.927], [10.021, 5.195, 22.254], [6.739, 2.555, 16.696], [4.502, 8.641, 20.186], [7.349, 3.445, 23.349], [3.362, 6.921, 21.775], [3.735, 10.46, 19.488], [0.789, 0.248, 19.001], [10.021, 8.69, 22.266], [3.355, 10.444, 21.778], [3.356, 3.432, 21.769], [3.394, 5.178, 23.729], [10.021, 1.693, 22.261], [0.954, 1.693, 23.791], [0.951, 5.193, 23.787], [7.352, 10.442, 23.357], [2.224, 1.098, 16.012], [4.138, 3.177, 17.938], [0.633, 3.443, 21.97], [2.106, 10.439, 23.366], [6.205, 8.688, 23.78], [0.634, 10.44, 21.983], [8.77, 3.239, 19.612], [7.439, 4.628, 17.052], [6.2, 5.192, 23.778], [2.22, 5.508, 16.772], [8.641, 5.199, 23.72], [0.677, 3.881, 16.976], [5.886, 2.098, 18.466], [0.916, 7.048, 18.696], [7.506, 1.44, 19.486], [2.104, 6.935, 23.36], [9.166, 6.992, 19.488], [9.974, 1.539, 20.106], [4.764, 1.692, 22.259], [3.69, 7.47, 18.037], [6.202, 1.698, 23.782], [9.198, 3.502, 17.638], [9.932, 8.864, 20.172], [4.772, 8.686, 22.256], [3.953, 4.426, 16.226], [5.88, 10.442, 21.972], [10.216, 5.798, 16.889], [2.105, 3.439, 23.358], [5.887, 6.937, 21.958], [4.009, 5.302, 20.028], [5.797, 1.338, 14.956], [4.942, 3.319, 14.783], [1.144, 7.825, 15.963], [5.544, 5.317, 17.029], [4.83, 8.958, 12.298], [6.247, 4.848, 13.621], [1.119, 9.188, 13.438], [0.241, 4.42, 14.792], [9.368, 0.846, 16.113], [3.348, 8.629, 16.192], [7.472, 8.335, 19.561], [5.75, 6.789, 18.932], [5.084, 4.368, 10.75], [9.553, 6.502, 14.807], [1.879, 5.674, 13.092], [3.84, 0.256, 15.167]]}, "structure_after_r2SCAN": {"cell_angstrom": [10.5, 10.5, 29.0], "elements": "Si Si Si O Si O Si O O O O Si Si Si Si O O Si O Si Si O O Si O Si O O Si O O Si O Si O Si Si O Si Si Si O O O O O O O O Si O O O O Si O O O O O O O O O O O O O O O O O O Hf Hf O O O O O O O O O Hf O O O O O O O O Hf O O O Hf O Hf O O Hf O Hf Hf Hf O O O Hf O O Hf Hf O O Hf O O Hf Hf O O O Hf Hf O O Hf Hf O Hf O O O O Hf Hf O O Hf O O Pb O O O Pb Pb Ca O Pb Ca O Ca O Ca O O", "tags": "1011110001110111010111011010011010000100011100000101010010010000010101112111121121112221222121112212112211222222221122221121211112112121121212211111111111111111", "positions_angstrom": [[3.398, 6.561, 13.349], [4.583, 10.281, 6.129], [4.523, 5.905, 10.486], [2.532, 8.889, 11.32], [1.353, 6.84, 16.864], [8.546, 3.99, 10.054], [7.96, 3.932, 8.514], [3.571, 0.845, 5.371], [2.392, 4.998, 7.633], [1.044, 0.457, 14.745], [5.694, 6.721, 9.699], [0.956, 4.47, 13.254], [2.43, 1.911, 5.888], [7.842, 1.233, 11.201], [4.921, 2.773, 10.525], [2.905, 0.439, 9.622], [4.439, 0.126, 7.731], [1.81, 2.25, 11.49], [9.932, 1.533, 7.387], [9.672, 3.488, 11.138], [8.394, 8.643, 12.016], [4.306, 6.584, 11.938], [4.771, 2.489, 8.909], [1.851, 10.014, 10.446], [8.783, 2.347, 11.956], [3.667, 1.329, 8.533], [3.165, 6.082, 9.682], [2.744, 3.464, 5.459], [8.448, 7.494, 6.685], [6.997, 7.898, 12.314], [7.866, 10.287, 11.908], [3.612, 7.319, 6.416], [1.692, 3.067, 12.876], [7.721, 10.218, 5.947], [0.664, 5.128, 5.767], [2.115, 6.365, 8.464], [6.062, 6.389, 8.154], [9.541, 8.46, 13.149], [2.249, 4.91, 6.008], [8.604, 1.15, 8.24], [9.87, 1.815, 5.783], [3.439, 2.418, 11.157], [0.643, 9.408, 9.5], [9.125, 8.149, 10.571], [9.361, 3.34, 5.446], [0.924, 1.578, 5.318], [7.606, 2.42, 8.056], [9.434, 7.773, 7.963], [8.337, 8.736, 5.645], [10.222, 8.031, 9.371], [4.711, 6.505, 7.294], [6.264, 1.906, 11.049], [7.852, 10.403, 7.56], [8.675, 0.953, 9.82], [9.651, 4.77, 6.189], [9.295, 4.494, 7.762], [0.754, 6.737, 9.29], [6.132, 10.405, 5.602], [3.072, 6.178, 5.359], [10.189, 4.642, 12.171], [4.128, 8.732, 5.829], [7.008, 7.414, 7.379], [8.808, 6.131, 5.855], [6.715, 4.896, 8.144], [2.352, 7.602, 7.425], [2.708, 10.508, 17.402], [8.712, 0.802, 5.204], [4.379, 5.881, 14.403], [2.51, 1.845, 7.515], [1.373, 0.674, 11.569], [3.344, 8.13, 13.732], [0.604, 2.897, 10.538], [8.897, 1.828, 23.482], [3.068, 7.484, 19.479], [8.554, 10.208, 19.468], [7.945, 5.393, 14.963], [2.287, 9.37, 19.552], [8.867, 3.579, 21.527], [1.723, 4.159, 18.593], [8.171, 6.377, 17.896], [1.213, 8.814, 23.555], [0.85, 1.869, 17.105], [7.184, 3.985, 18.82], [2.478, 1.603, 19.462], [5.022, 5.316, 22.012], [8.901, 8.82, 23.491], [8.864, 10.567, 21.535], [5.456, 0.329, 17.867], [6.142, 3.57, 21.715], [3.652, 1.821, 23.494], [8.87, 7.078, 21.526], [4.921, 1.92, 19.917], [0.897, 7.072, 21.726], [3.374, 3.553, 19.426], [9.718, 10.33, 17.79], [9.847, 5.262, 19.894], [3.653, 8.811, 23.482], [7.611, 7.069, 23.108], [2.565, 3.237, 15.697], [10.277, 5.324, 22.013], [6.999, 2.637, 16.437], [4.775, 8.757, 19.938], [7.606, 3.574, 23.108], [3.618, 7.05, 21.534], [3.995, 10.581, 19.264], [1.049, 0.365, 18.816], [10.277, 8.819, 22.025], [3.612, 10.573, 21.537], [3.613, 3.56, 21.528], [3.651, 5.307, 23.488], [10.278, 1.822, 22.02], [1.21, 1.822, 23.55], [1.208, 5.322, 23.546], [7.609, 10.571, 23.116], [2.459, 1.25, 15.808], [4.39, 3.251, 17.69], [0.89, 3.572, 21.729], [2.362, 10.568, 23.125], [6.462, 8.817, 23.539], [0.891, 10.569, 21.742], [8.992, 3.352, 19.399], [7.662, 4.729, 16.843], [6.456, 5.32, 23.537], [2.457, 5.665, 16.502], [8.898, 5.328, 23.478], [0.922, 4.022, 16.799], [6.143, 2.174, 18.216], [1.22, 7.207, 18.473], [7.767, 1.558, 19.242], [2.361, 7.064, 23.118], [9.462, 7.107, 19.205], [10.219, 1.669, 19.868], [5.021, 1.821, 22.018], [3.965, 7.58, 17.79], [6.459, 1.827, 23.541], [9.448, 3.631, 17.428], [10.202, 9.008, 19.916], [5.029, 8.815, 22.015], [4.192, 4.543, 16.032], [6.136, 10.571, 21.731], [10.472, 5.984, 16.739], [2.361, 3.568, 23.116], [6.143, 7.066, 21.717], [4.291, 5.431, 19.784], [6.058, 1.514, 14.657], [5.178, 3.487, 14.551], [1.382, 7.999, 15.745], [5.785, 5.421, 16.827], [4.886, 9.063, 12.189], [6.463, 5.053, 13.412], [1.228, 9.197, 13.468], [0.315, 4.481, 14.692], [9.576, 1.078, 15.952], [3.659, 8.835, 16.035], [7.762, 8.45, 19.283], [6.032, 6.926, 18.705], [5.073, 4.377, 10.712], [9.712, 6.646, 14.714], [1.98, 5.774, 13.072], [4.102, 0.436, 14.975]]}, "run_times": ["melt and quench of 2 cells with the learned potential PET-MAD, 64 runs (160 atoms): 2,418 to 5,605 s each on 4 vCPUs (AMD EPYC, Intel Xeon).", "r²SCAN relaxation, 128 runs (160 atoms): 101 to 1,026 s each on 16 vCPUs (AMD EPYC, Intel Xeon).", "HSE06 single point, 4 runs (160 atoms): 413 to 654 s each on 16 vCPUs (AMD EPYC)."]}